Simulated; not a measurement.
{"formula": "In3AlAs4", "space_group": "P-43m", "property": "a dopant's or impurity's charge states, levels and formation energy", "of": {"defect": "Mo on In's site"}, "series": ["Guests on In's site in In3AlAs4 (P-43m)", "Mo on In's site in different crystals"], "results": {"r²SCAN+rVV10": {"method": {"name": "r²SCAN+rVV10 supercell at one k-point, searched from several starting structures in PBEsol, corrected for its size, and set against HSE06's band edges, with the energies of the states that are stable or nearly so from a larger supercell of 96 atoms at four k-points", "program": "VASP 6.6.1 for the supercells and the alignment of the band edges, and our DFT code for the host's permittivities, gap in HSE06 and competing phases, with our own scripts for the search, the relaxations and the size correction", "known_error": "As it's run here, against 33 measured levels of 4d and 5d metals on a site (21 in Si or Ge), this method was 0.18 eV off on average, or 14% of the gap (35% at worst), and mostly too high, where guessing mid-gap is 26% off. Any that it didn't find in the gap (5) count as at its edge. That passed our mark. The tests of the method as it's run here weren't blind: the calculation, and our rules for which values count, were refined after results on those cases had been seen, though nothing was fitted to them. Formation energies were checked only for 8 interstitial 3d metals in Si, and were 0.43 eV (16%) from measured ones on average, and mostly too low.", "formation_energies": "They are VASP's, all shifted by under 0.01 eV, which is our DFT code's difference from it on single points at a charge of +1, each with its own elements. That is because VASP's PAW files here are lighter."}, "values": {"host_band_gap_in_HSE06_eV": 1.04, "stable_charges": [1, 0], "transition_levels": [{"charges": "+1/0", "above_valence_band_eV": 0.96, "below_conduction_band_eV": 0.08}], "formation_energy_with_fermi_level_at_valence_band_top_eV": {"+2": 1.74, "+1": 1.57, "0": 2.53, "-1": 3.89}, "formation_energy_with_fermi_level_in_mid_gap_eV": 2.09, "growth_for_these_energies": {"favours_the_defect": "most", "chemical_potentials_from_elements_at_0_K_eV": {"Mo": -0.35, "In": -0.42}, "in_equilibrium_with": ["the phases into which the crystal would decompose, in its place", "solid Mo₂As₃ from the Materials Project", "solid Mo₅As₄ from the Materials Project", "solid InAs from the Materials Project"]}, "unpaired_electrons": {"+1": 2, "0": null}}, "bader_charges": {"method": "Bader's partition of r²SCAN+rVV10's density in our DFT code, on VASP's structures and spins, in units of e. They are usually much smaller than formal charges.", "by_the_cell's_charge": {"+1": {"guest": 0.96, "atom_that_it_replaces": 0.84, "nearest_neighbours": [{"element": "As", "count": 4, "mean_charge": -1.08, "in_the_perfect_crystal": -1.15}]}, "0": {"guest": 0.89, "atom_that_it_replaces": 0.84, "nearest_neighbours": [{"element": "As", "count": 4, "mean_charge": -1.15, "in_the_perfect_crystal": -1.15}]}}}, "second_code": {"method": "Our DFT code repeated the stable states in r²SCAN+rVV10 as single points on VASP's structures and spins, with its own PAW files and its own energies of the elements. It then searched each for a lower electronic state, with the spin free and the atoms held. The structures, the band edges, any change in a larger supercell and any hydrogen-like estimate are taken from the first calculation, so those aren't checked.", "levels_above_valence_band": {"(+1/0)": {"VASP_eV": 0.96, "dft_eV": 0.95, "difference_as_percent_of_the_gap": -0.4}}, "formation_energy_from_the_elements_in_mid_gap": {"VASP_eV": 2.16, "dft_eV": 2.16, "difference_as_percent": 0.1}, "search_by_charge": {"+1": "It found no state more than 0.05 eV lower.", "0": "It found no state more than 0.05 eV lower."}}}, "HSE06": {"method": {"name": "HSE06 supercell at one k-point, with the atoms relaxed from where r²SCAN+rVV10 left them after a search in PBEsol, and corrected for its size, with r²SCAN+rVV10's changes of energy in a larger supercell of 96 atoms at four k-points", "program": "Our DFT code, after the semilocal runs in VASP 6.6.1, with our own scripts for the search, the relaxations and the size correction", "known_error": "As it's run here, against 33 measured levels of 4d and 5d metals on a site (21 in Si or Ge), this method was 0.12 eV off on average, or 10% of the gap (32% at worst), and mostly too high, where guessing mid-gap is 26% off. Any that it didn't find in the gap (6) count as at its edge. That passed our mark. The tests of the method as it's run here weren't blind: the calculation, and our rules for which values count, were refined after results on those cases had been seen, though nothing was fitted to them."}, "values": {"host_band_gap_eV": 1.04, "stable_charges": [1, 0], "transition_levels": [{"charges": "+1/0", "above_valence_band_eV": 0.83, "below_conduction_band_eV": 0.21}], "capture_of_a_carrier": {"check_of_the_relaxation_energy": {"method": "r²SCAN+rVV10 in VASP, on its own structures, corrected for each cell's size", "in_the_first_supercell_at_one_k_point_eV": 0.18, "in_96_atoms_with_four_k_points_eV": 0.22}, "charge_before": 0, "captures": "hole", "zero_phonon_line_eV": 0.83, "relaxation_energy_eV": 0.21, "mean_phonon_energy_meV": 23, "huang_rhys_factor": 9.1, "classical_barrier_to_nonradiative_capture_eV": 0.45, "emission_peak_if_radiative_eV": 0.62, "emission_width_at_300_K_eV": 0.25}}}, "DD-RSH-CAM": {"method": {"name": "DD-RSH-CAM supercell at one k-point, with the atoms relaxed from where r²SCAN+rVV10 left them after a search in PBEsol, and corrected for its size, with r²SCAN+rVV10's changes of energy in a larger supercell of 96 atoms at four k-points", "program": "Our DFT code, after the semilocal runs in VASP 6.6.1, with our own scripts for the search, the relaxations and the size correction", "known_error": "As it's run here, against 31 measured levels of 4d and 5d metals on a site (21 in Si or Ge), this method was 0.17 eV off on average, or 13% of the gap (32% at worst), and mostly too high, where guessing mid-gap is 25% off. Any that it didn't find in the gap (6) count as at its edge. That passed our mark. It gave no value for 2 more. The tests of the method as it's run here weren't blind: the calculation, and our rules for which values count, were refined after results on those cases had been seen, though nothing was fitted to them."}, "values": {"host_band_gap_eV": 1.15, "stable_charges": [1, 0], "transition_levels": [{"charges": "+1/0", "above_valence_band_eV": 0.81, "below_conduction_band_eV": 0.35}], "capture_of_a_carrier": {"check_of_the_relaxation_energy": {"method": "r²SCAN+rVV10 in VASP, on its own structures, corrected for each cell's size", "in_the_first_supercell_at_one_k_point_eV": 0.18, "in_96_atoms_with_four_k_points_eV": 0.22}, "charge_before": 0, "captures": "hole", "zero_phonon_line_eV": 0.81, "relaxation_energy_eV": 0.22, "mean_phonon_energy_meV": 23, "huang_rhys_factor": 9.5, "classical_barrier_to_nonradiative_capture_eV": 0.38, "emission_peak_if_radiative_eV": 0.58, "emission_width_at_300_K_eV": 0.26}}}}, "formation_energy_from_the_elements_in_mid_gap": {"about": "The guest comes from its element at 0 K, and any atom that it replaces returns to its own, so no compound limits their chemical potentials. The Fermi level is in the middle of HSE06's gap, and each method has its own lowest charge there. The elements have r²SCAN's structures and magnetic orders in each method, but for weak moments and moves worth under 0.05 eV, and any change that r²SCAN found in a larger supercell is added in each. Unless it's noted otherwise, the r²SCAN and rev-vdW-DF2 values are VASP's, shifted by our DFT code's difference from it on single points in r²SCAN. The HSE06 value comes from the same code and supercells as its levels, with no dispersion forces. The rev-vdW-DF2 value comes from single points in VASP on r²SCAN's structures and spins, at each charge within 0.5 eV of the lowest in r²SCAN. HSE06's and rev-vdW-DF2's formation energies haven't been checked against measurements. HSE06's value rests on elemental Mo, and a hybrid is poorly suited to a metal with partly filled d bands.", "r²SCAN+rVV10": {"program": "VASP, shifted towards our DFT code", "charge": 1, "energy_eV": 2.16}, "HSE06": {"program": "our DFT code", "charge": 1, "energy_eV": 2.1, "by_charge_with_fermi_level_at_valence_band_top_eV": {"+1": 1.58, "0": 2.41}}, "rev-vdW-DF2": {"program": "VASP, shifted towards our DFT code", "charge": 1, "energy_eV": 2.16}, "agreement": {"on_the_sign": "they agree", "spread_eV": 0.06, "spread_as_percent_of_the_mean_size": 3}}, "explaining_quantities": {"about": "These are for the first supercell, and the charges that came out stable, except those whose energy is only an estimate. Each functional relaxes from the last one's structure, and stops once it's predicted to gain under 8 meV more (16 in r²SCAN, after its first step), so distances may be a few hundredths of an Å off its own minimum, or still the last one's. One k-point can split bonds that should be equal, by as much as 6% for a soft centre in a narrow gap, and so a splitting of that size doesn't show a real distortion. A guest's move off its site may be false too. Orbitals are Kohn–Sham ones at the supercell's one k-point, which misses the band edges, and count from that functional's own valence-band top with no correction for the cell's charge, so they aren't transition levels. The nearest atoms needn't all be bonded.", "host_band_edges_on_r²SCAN+rVV10's_structure_with_the_mean_potentials_aligned": {"r²SCAN+rVV10": {"valence_band_top_eV": 0.0, "conduction_band_bottom_eV": 0.74}, "HSE06": {"valence_band_top_eV": -0.17, "conduction_band_bottom_eV": 0.87}}, "host_static_permittivity_in_r²SCAN_principal_values": [13.6, 13.6, 13.6], "r²SCAN+rVV10": {"moments_and_shares": "within VASP's atomic spheres", "nearest_atoms_of_the_replaced_atom_Å": {"As": [2.62, 2.62, 2.62, 2.63]}, "by_charge": {"+1": {"nearest_atoms_Å": {"As": [2.49, 2.49, 2.49, 2.49]}, "guest_off_its_site_Å": 0.01, "largest_move_of_a_host_atom_Å": 0.15, "the_cell's_moment_μB": 2, "moment_on_the_guest_μB": 1.68, "highest_filled_orbital": {"eV": -0.14, "percent_on_the_guest": 42}, "lowest_empty_orbital": {"eV": 1.04, "percent_on_the_guest": 57}}, "0": {"is_settled": false, "nearest_atoms_Å": {"As": [2.52, 2.52, 2.52, 2.52]}, "guest_off_its_site_Å": 0.05, "largest_move_of_a_host_atom_Å": 0.17, "the_cell's_moment_μB": 3, "moment_on_the_guest_μB": 2.29, "highest_filled_orbital": {"eV": 0.79, "percent_on_the_guest": 58}, "lowest_empty_orbital": {"eV": 1.24, "percent_on_the_guest": 59}}}}, "HSE06": {"moments_and_shares": "Hirshfeld's and Voronoi's, in our DFT code", "nearest_atoms_of_the_replaced_atom_Å": {"As": [2.62, 2.62, 2.62, 2.63]}, "by_charge": {"+1": {"no_atom_moved_in_this_functional": true, "nearest_atoms_Å": {"As": [2.49, 2.49, 2.49, 2.49]}, "guest_off_its_site_Å": 0.01, "largest_move_of_a_host_atom_Å": 0.15, "the_cell's_moment_μB": 2, "moment_on_the_guest_μB": 1.74, "highest_filled_orbital": {"eV": -0.31, "percent_on_the_guest": 20}, "lowest_empty_orbital": {"eV": 1.37, "percent_on_the_guest": 39}}, "0": {"nearest_atoms_Å": {"As": [2.53, 2.53, 2.53, 2.53]}, "guest_off_its_site_Å": 0.04, "largest_move_of_a_host_atom_Å": 0.17, "the_cell's_moment_μB": 3, "moment_on_the_guest_μB": 2.43, "highest_filled_orbital": {"eV": 0.54, "percent_on_the_guest": 37}, "lowest_empty_orbital": {"eV": 1.58, "percent_on_the_guest": 41}}}}, "DD-RSH-CAM": {"moments_and_shares": "Hirshfeld's and Voronoi's, in our DFT code", "nearest_atoms_of_the_replaced_atom_Å": {"As": [2.62, 2.62, 2.62, 2.63]}, "by_charge": {"+1": {"no_atom_moved_in_this_functional": true, "nearest_atoms_Å": {"As": [2.49, 2.49, 2.49, 2.49]}, "guest_off_its_site_Å": 0.01, "largest_move_of_a_host_atom_Å": 0.15, "the_cell's_moment_μB": 2, "moment_on_the_guest_μB": 1.83, "highest_filled_orbital": {"eV": -0.38, "percent_on_the_guest": 14}, "lowest_empty_orbital": {"eV": 1.42, "percent_on_the_guest": 38}}, "0": {"nearest_atoms_Å": {"As": [2.53, 2.53, 2.53, 2.53]}, "guest_off_its_site_Å": 0.05, "largest_move_of_a_host_atom_Å": 0.17, "the_cell's_moment_μB": 3, "moment_on_the_guest_μB": 2.51, "highest_filled_orbital": {"eV": 0.46, "percent_on_the_guest": 34}, "lowest_empty_orbital": {"eV": 1.63, "percent_on_the_guest": 40}}}}}, "structure": {"host": {"relaxed_in": "r²SCAN+rVV10", "relaxed_by": "our DFT code", "cell": {"a": 5.973}, "sites": [["In", "3c", 0, 0.5, 0.5], ["Al", "1a", 0, 0, 0], ["As", "4e", 0.2392, 0.2392, 0.2392]], "starting_structure": "an ordered model of a disordered alloy, made by putting other elements into a structure from the Materials Project or the Crystallography Open Database and relaxing it with the learned potential PET-OMat"}, "defect_in_r²SCAN+rVV10": {"supercell_vectors_Å": [[-5.973, -5.973, 5.973], [-5.973, 5.973, 5.973], [-5.973, 0.0, -11.945]], "the_16_nearest_atoms_from_the_guest_by_charge_Å": {"+1": [["As", 1.35, 1.47, 1.48], ["As", -1.34, 1.47, -1.49], ["As", 1.35, -1.48, -1.48], ["As", -1.35, -1.48, 1.48], ["In", -2.98, 2.96, 0.02], ["Al", 0.04, -2.98, 2.97], ["In", -2.97, -2.98, -0.04], ["Al", -0.03, -2.97, -2.98], ["Al", -0.03, 2.98, 2.98], ["In", 2.98, -2.98, 0.02], ["In", 3.0, 2.96, -0.03], ["In", 2.99, -0.03, 2.97], ["In", -2.98, 0.02, 2.99], ["Al", 0.04, 2.97, -2.99], ["In", -2.98, -0.03, -2.99], ["In", 2.98, 0.01, -3.0]], "0, not settled": [["As", 1.34, -1.42, -1.59], ["As", -1.3, 1.5, -1.55], ["As", -1.36, -1.41, 1.58], ["As", 1.28, 1.51, 1.56], ["In", 2.9, -2.88, 0.0], ["In", -2.92, -2.88, -0.01], ["In", 2.91, 2.96, 0.02], ["In", -2.93, 2.96, -0.03], ["In", 2.95, 0.04, 3.0], ["Al", -0.02, -2.93, 3.03], ["Al", -0.01, -2.93, -3.03], ["In", -2.97, 0.04, -3.01], ["In", 2.98, 0.04, -3.05], ["Al", 0.02, 3.02, -3.01], ["Al", -0.04, 3.03, 3.02], ["In", -3.0, 0.04, 3.04]]}}}, "notes": {"on all the methods": ["Charges from +3 to −3 were calculated, in a supercell of 48 atoms whose images lie 10.3 Å apart. There, at one mean-value k-point, away from Γ, VASP relaxed 44 defect structures with PBEsol, and then, with r²SCAN+rVV10, the best at each charge that the defect held. A relaxation stops, often at its first step in the second functional, once it is predicted to gain under 4 meV more in the first or 8 meV in the second (16 after its first step), and that gain is counted. One that runs out of steps may have up to 50 meV left. The size correction (after Kumagai and Oba) uses a static permittivity of 13.6. Of the structures in PBEsol, 12 began from random distortions, at charges of +2, +1 and 0. Where PBEsol left other forms near the best there, the lowest few were relaxed in r²SCAN+rVV10 too. That stage found no clearly lower state that is counted. Afterwards the best structure was relaxed again in r²SCAN+rVV10 with another net moment: 4 μB at −1 and 5 μB at −2. Such starting structures were picked by the spins that a hybrid or a second code had found in a first pass, by close d orbitals, or by the next charge's new spin. That gave a lower state, in the first supercell by 0.23 eV at −1 (from 0 to 4 μB) and 0.41 eV at −2 (from 3 to 5 μB).", "Only the nearest neighbours are listed, so longer bonds may be left out.", "Every value leaves out spin–orbit coupling, which in r²SCAN+rVV10 narrows the host's gap by 0.10 eV (14%).", "The host was relaxed with its symmetry kept. On a coarser k-mesh that both codes took, VASP's gap with the supercell's PAW files differs from our DFT code's in HSE06 by −0.013 eV (−1.3%), and in DD-RSH-CAM by −0.074 eV (−6.4%). The conduction-band bottom is set by our DFT code's gap, so depths below it from VASP's cells would change by as much against VASP's own.", "DD-RSH-CAM's share of exact exchange comes from the electronic permittivity in r²SCAN, and wasn't made self-consistent. Fitted to the screening in the random-phase approximation on r²SCAN's bands, its inverse range is 1.17 Å⁻¹.", "The search can still miss a lower structure. In 91 settled defects of a random sample, twelve further random starting structures at each charge that they held lowered the least energy at some Fermi level by over 0.1 eV in 11, in r²SCAN's first supercell. The median of those falls was 0.4 eV (17% of the gap), and the largest 1.9 eV. Counting unstable charges too, 27 of 424 states fell by over 0.1 eV. This record's values include no such further random structures.", "To scale any error here, 0.1 eV is 9.6% of this crystal's gap in HSE06. The tests and other runs of ours that the methods' notes cite mostly used earlier builds of the programs."], "on r²SCAN+rVV10": ["Aligned by the mean electrostatic potential, HSE06's valence-band top lies 0.17 eV below r²SCAN+rVV10's, and its conduction-band bottom 0.13 eV above r²SCAN+rVV10's, whose gap is 0.74 eV with the supercell's settings. Unless it is said below, a deep level stays put while those edges move, so its depth changes by that edge's shift.", "With r²SCAN+rVV10, VASP also relaxed the states that are stable or nearly so in a larger supercell, of 96 atoms whose images lie 14.6 Å apart, and corrected them likewise. That changed their energies by −0.14 eV at +1 and −0.16 eV at 0. In that cell they and the perfect crystal were last relaxed with four k-points in place of one, which by itself changed their energies by up to 0.05 eV. One more state was run in that cell, but at a charge of +2, a carrier that was held in the first cell didn't stay localised there by our test, which can be too strict, so its energy is less sure. The results include those changes, while the structures are the first cell's. Any other charge takes the change of the nearest one that was repeated. Counting from the valence-band top, the first cell alone gave (+1/0) at 0.97 eV. A still larger cell might move the formation energy by up to as much again, either way.", "No negative state was found to be stable in the gap (though the crossing (0/−1) lies only 0.33 eV inside the conduction band).", "At a charge of +1, with two unpaired electrons and 84% of the atoms' spin on one Mo, it has 4 As at 2.49 Å, where In had 4 As at 2.63 Å. At a charge of 0, with three unpaired electrons and 85% of the atoms' spin on one Mo, it has 4 As at 2.52 Å, where In had 4 As at 2.63 Å.", "These energies put the crystal 8 meV per atom above its competing phases of other formulas, which is within the functional's error, so it is taken as level with them, which narrows the chemical potentials' range or fixes them.", "Where Mo has a partly filled d or f shell, its levels are less sure, since r²SCAN misplaces such a shell. The spin isn't settled, since in the first supercell, with one unpaired electron the charge of 0 lies only about 0.12 eV higher than with three.", "With the Fermi level at the valence-band top, the formation energy is 5.83 eV at a charge of −2 and 8.67 eV at −3. By these runs those charges are never stable, and in a larger cell the defect may not keep them.", "The chemical potentials rest on energies at 0 K in r²SCAN+rVV10, by our DFT code, of the elements, the host and any competing phases, each relaxed within its symmetry and searched for lower magnetic states in small cells. Those phases were picked from lists of known and predicted crystals by earlier calculations and learned potentials' estimates, so one may have been missed. Unmeasured cells that seem to be only the host with a little of the guest weren't counted."], "on HSE06": ["Our DFT code then relaxed the perfect cell and eleven of the defect's structures in HSE06, on the same lattice but without dispersion forces. The perfect cell's atoms hardly moved. The valence-band top and the gap of 1.04 eV are HSE06's by our DFT code for the crystal's own cell, whose atoms were relaxed likewise, but on a k-mesh and with its symmetry kept. That hardly changed the gap.", "At each structure's end our DFT code searched for a lower electronic state, with the net spin free. The atoms were held in that search, so it can miss a state that is lower only once they have moved. For the states that count it found none more than 0.03 eV lower.", "With r²SCAN+rVV10, VASP also relaxed the states that are stable or nearly so in a larger supercell, of 96 atoms whose images lie 14.6 Å apart, and corrected them likewise. That changed their energies by −0.14 eV at +1 and −0.16 eV at 0. In that cell they and the perfect crystal were last relaxed with four k-points in place of one, which by itself changed their energies by up to 0.05 eV. One more state was run in that cell, but at a charge of +2, a carrier that was held in the first cell didn't stay localised there by our test, which can be too strict, so its energy is less sure. HSE06 wasn't run in that cell, and its energies at those charges are given the same changes. Any other charge takes the change of the nearest one that was repeated.", "As the Fermi level rises through the gap, the defect's charge goes from +1 to 0. (+1/0) lies 0.83 eV above the valence-band top and 0.21 eV below the conduction-band bottom. No negative state was found to be stable in the gap (though the crossing (0/−1) lies only 0.24 eV inside the conduction band).", "Counting from the valence-band top, the study from r²SCAN+rVV10's energies, in the same gap, has (+1/0) at 0.96 eV.", "At a charge of +1, with two unpaired electrons and 86% of the atoms' spin on one Mo, it has 4 As at 2.49 Å, where In had 4 As at 2.63 Å. At a charge of 0, with three unpaired electrons and 81% of the atoms' spin on one Mo, it has 4 As at 2.53 Å, where In had 4 As at 2.63 Å.", "In HSE06 some of the charge is in a band at a charge of −3, so that state is left out.", "The defect's own relaxation in HSE06 gained 0.02 eV at +3, 0.00 eV at +2, 0.00 eV at +1, 0.01 eV at 0, 0.01 eV at −1 and 0.02 eV at −2.", "At a charge of 0 the defect can capture a hole from the valence-band top, which frees 0.83 eV. The atoms then move, by 3.6 amu^½ Å in mass-weighted distance, and give 0.21 eV to phonons, so the emission peaks at 0.62 eV. Of that relaxation, 0.04 eV is the correction for the cell's size, mostly for the ions' polarisation beyond it. The motion and its forces are only those within the cell. By the forces that set off that motion, the phonons' mean energy is 23 meV, and so the Huang–Rhys factor is 9.1. That makes the band 0.17 eV wide at half its height in the cold, and 0.25 eV at 300 K. The two states' parabolas cross 0.45 eV up, which is the classical barrier to capture without light. Any error in HSE06's gap passes into these energies. Stiff modes rule the phonons' mean energy, so the Huang–Rhys factor is a lower bound. This isn't the light of a transition within Mo's own d or f shells, which wasn't calculated. This hybrid's light, as it's calculated here, wasn't checked against measurement.", "Where Mo has a partly filled d or f shell, its levels are less sure, since its starting structures and spins come from semilocal functionals, and a hybrid too can misplace such a shell."], "on DD-RSH-CAM": ["Our DFT code then relaxed the perfect cell and eleven of the defect's structures in DD-RSH-CAM, on the same lattice but without dispersion forces. The perfect cell's atoms hardly moved. The valence-band top and the gap of 1.15 eV are DD-RSH-CAM's by our DFT code for the crystal's own cell, whose atoms were relaxed likewise, but on a k-mesh and with its symmetry kept. That hardly changed the gap. DD-RSH-CAM's share of exact exchange falls from 100% at short range to 9% at long range, which is the inverse of the crystal's electronic permittivity, and is half way between at 0.4 Å.", "At each structure's end our DFT code searched for a lower electronic state, with the net spin free. The atoms were held in that search, so it can miss a state that is lower only once they have moved. For the states that count it found none more than 0.03 eV lower.", "With r²SCAN+rVV10, VASP also relaxed the states that are stable or nearly so in a larger supercell, of 96 atoms whose images lie 14.6 Å apart, and corrected them likewise. That changed their energies by −0.14 eV at +1 and −0.16 eV at 0. In that cell they and the perfect crystal were last relaxed with four k-points in place of one, which by itself changed their energies by up to 0.05 eV. One more state was run in that cell, but at a charge of +2, a carrier that was held in the first cell didn't stay localised there by our test, which can be too strict, so its energy is less sure. DD-RSH-CAM wasn't run in that cell, and its energies at those charges are given the same changes. Any other charge takes the change of the nearest one that was repeated.", "As the Fermi level rises through the gap, the defect's charge goes from +1 to 0. (+1/0) lies 0.81 eV above the valence-band top and 0.35 eV below the conduction-band bottom. No negative state was found to be stable in the gap (though the crossing (0/−1) lies only 0.11 eV inside the conduction band).", "Counting from the valence-band top, the study from r²SCAN+rVV10's energies, in HSE06's gap of 1.0 eV, has (+1/0) at 0.96 eV. That puts (+1/0) 0.08 eV below HSE06's conduction-band bottom.", "At a charge of +1, with two unpaired electrons and 88% of the atoms' spin on one Mo, it has 4 As at 2.49 Å, where In had 4 As at 2.63 Å. At a charge of 0, with three unpaired electrons and 84% of the atoms' spin on one Mo, it has 4 As at 2.53 Å, where In had 4 As at 2.63 Å.", "In DD-RSH-CAM some of the charge is in a band at a charge of −3, so that state is left out.", "The defect's own relaxation in DD-RSH-CAM gained 0.02 eV at +3, 0.00 eV at +2, 0.00 eV at +1, 0.01 eV at 0, 0.01 eV at −1 and 0.02 eV at −2.", "At a charge of 0 the defect can capture a hole from the valence-band top, which frees 0.81 eV. The atoms then move, by 3.8 amu^½ Å in mass-weighted distance, and give 0.22 eV to phonons, so the emission peaks at 0.58 eV. Of that relaxation, 0.04 eV is the correction for the cell's size, mostly for the ions' polarisation beyond it. The motion and its forces are only those within the cell. By the forces that set off that motion, the phonons' mean energy is 23 meV, and so the Huang–Rhys factor is 9.5. That makes the band 0.17 eV wide at half its height in the cold, and 0.26 eV at 300 K. The two states' parabolas cross 0.38 eV up, which is the classical barrier to capture without light. Any error in DD-RSH-CAM's gap passes into these energies. Stiff modes rule the phonons' mean energy, so the Huang–Rhys factor is a lower bound. This isn't the light of a transition within Mo's own d or f shells, which wasn't calculated. This hybrid's light, as it's calculated here, wasn't checked against measurement.", "Where Mo has a partly filled d or f shell, its levels are less sure, since its starting structures and spins come from semilocal functionals, and a hybrid too can misplace such a shell."]}, "run_times": ["HSE06 single point, with a search for lower states, in our DFT code, 2 runs (48 atoms): 138 to 180 s each on 8 vCPUs (AMD EPYC).", "HSE06 relaxation, with a search for lower states, in our DFT code, 12 runs (48 atoms): 60 to 1,201 s each on 8 vCPUs (AMD EPYC, Intel Xeon).", "HSE06 band edges of the host in our DFT code (8 atoms): 7 s on 16 vCPUs (AMD EPYC).", "HSE06 relaxation of the host's own cell in our DFT code (8 atoms): 22 s on 8 vCPUs (Intel Xeon).", "HSE06 band edges of the host in our DFT code (8 atoms): 18 s on 8 vCPUs (AMD EPYC).", "DD-RSH-CAM single point, with a search for lower states, in our DFT code, 2 runs (48 atoms): 179 to 482 s each on 8 vCPUs (AMD EPYC, Intel Xeon).", "DD-RSH-CAM relaxation, with a search for lower states, in our DFT code, 12 runs (48 atoms): 82 to 3,083 s each on 8 vCPUs (AMD EPYC, Intel Xeon).", "DD-RSH-CAM band edges of the host in our DFT code (8 atoms): 8 s on 16 vCPUs (AMD EPYC).", "DD-RSH-CAM relaxation of the host's own cell in our DFT code (8 atoms): 57 s on 8 vCPUs (Intel Xeon).", "DD-RSH-CAM band edges of the host in our DFT code (8 atoms): 63 s on 8 vCPUs (Intel Xeon).", "HSE06 single point of a reference in our DFT code, 2 runs (1 atoms): 11 to 15 s each on 8 vCPUs (AMD EPYC).", "r²SCAN+rVV10 single point, with a search for lower states, in our DFT code, 3 runs (48 atoms): 118 to 344 s each on 8 vCPUs (Intel Xeon).", "r²SCAN+rVV10 single point of a reference in our DFT code, 2 runs (1 atoms): 3 to 4 s each on 8 vCPUs (AMD EPYC)."]}